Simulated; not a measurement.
{"formula": "Cs3Na2I5", "space_group": "Immm", "property": "electric field gradients and quadrupole couplings", "method": {"name": "r²SCAN+rVV10", "program": "dft", "known_error": "In our tests on 74 crystals, 83 quadrupole couplings of various elements lay typically 10% from the measured ones, and within 25% four times in five, though small ones can be far off."}, "notes": ["The gradients are for atoms at rest. Vzz is the tensor's principal value of largest size. A coupling is the size of eQVzz/h, for the isotope's tabulated quadrupole moment Q (Stone, IAEA, INDC(NDS)-0833, 2021). A site's number counts its element's sites in the structure's order.", "Spin–orbit coupling is left out, which can move the gradients at and beside I. In our tests it moved some heavy elements' by next to nothing, and Bi's in Bi₂Se₃ by over half.", "The remaining notes are on the crystal's structure and ground state.", "The gap of a halide in r²SCAN+rVV10 is typically 25 to 35% too narrow, by our tests.", "With spin–orbit coupling a gap in r²SCAN+rVV10 is usually too narrow, so it needn't be nearer the real one than the gap without."], "caution": "Some of these results are doubtful; see the notes after them.", "values": {"sites": {"Cs1": {"Vzz_1e21_V_per_m2": -1.01, "asymmetry": 0.39, "isotope": "133Cs", "quadrupole_coupling_size_MHz": 0.084, "highest_NQR_line_MHz": 0.018}, "Cs2": {"Vzz_1e21_V_per_m2": 0.37, "asymmetry": 0.45, "isotope": "133Cs", "quadrupole_coupling_size_MHz": 0.031, "highest_NQR_line_MHz": 0.006}, "Na": {"Vzz_1e21_V_per_m2": 0.43, "asymmetry": 0.95, "isotope": "23Na", "quadrupole_coupling_size_MHz": 1.09, "highest_NQR_line_MHz": 0.621}, "I1": {"Vzz_1e21_V_per_m2": 1.91, "asymmetry": 0.12, "Vzz_axis": "along a", "isotope": "127I", "quadrupole_coupling_size_MHz": 31.7, "highest_NQR_line_MHz": 9.48}, "I2": {"Vzz_1e21_V_per_m2": -1.63, "asymmetry": 0.01, "Vzz_axis": "along a", "isotope": "127I", "quadrupole_coupling_size_MHz": 27.2, "highest_NQR_line_MHz": 8.15}, "I3": {"Vzz_1e21_V_per_m2": 3.95, "asymmetry": 0.31, "Vzz_axis": "along c (towards a neighbouring Na)", "isotope": "127I", "quadrupole_coupling_size_MHz": 65.7, "highest_NQR_line_MHz": 19.4}}}, "structure": {"cell": {"a": 4.668, "b": 6.363, "c": 29.226}, "sites": [["Cs", "2a", 0, 0, 0], ["Cs", "4j", 0.5, 0, 0.3901], ["Na", "4j", 0.5, 0, 0.2139], ["I", "2c", 0.5, 0.5, 0], ["I", "4i", 0, 0, 0.2838], ["I", "4j", 0.5, 0, 0.1085]], "relaxed_in": "r²SCAN+rVV10", "starting_structure": "a calculated one, made by putting other elements into a structure from the Materials Project or the Crystallography Open Database and relaxing it with the learned potential PET-OMat"}, "ground_state": {"method": "r²SCAN+rVV10", "program": "dft", "energy_above_hull_meV_per_atom": 23, "magnetic_order": "none"}, "notes_on_the_results": {"notes": ["By Löwdin's projections, I1's p orbital along the axis of Vzz holds 1.78 electrons, and the two across it 1.79 each on average; I2's p orbital along the axis of Vzz holds 1.88 electrons, and the two across it 1.87 each on average; I3's p orbital along the axis of Vzz holds 1.82 electrons, and the two across it 1.81 each on average. These counts move charge from anions to cations, so they compare only between sites with like neighbours, and to about 0.03 electron. In our tests an imbalance of under 0.2 electron followed the gradient poorly.", "Where the asymmetry is near 1, Vzz's sign and axis say little."]}, "run_times": {"this_property": ["r²SCAN+rVV10 single point with electric field gradients (10 atoms, 96 k-points): 26 s on 4 vCPUs (Intel Xeon).", "r²SCAN+rVV10 single point (10 atoms, 96 k-points): 37 s on 4 vCPUs (AMD EPYC).", "Together these used 4.2 vCPU-minutes."]}}